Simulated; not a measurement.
{"material": "amorphous Al₂Be₂O₅ on monolayer MoS₂", "family": "amorphous insulators on monolayer channels", "design": {"channel": "MoS2", "host": "Al", "guest": "Be", "share": 0.5, "nitrogen": 0}, "what": "one periodic stack of amorphous Al₂Be₂O₅ and monolayer MoS₂, with two interfaces", "formula": "Al32Be32Mo12H8O84S24", "method": "A stack is periodic, with one perfect trigonal prismatic sheet of 12 formula units between the two faces of a film of the insulator. The film was melted and quenched alone by the learned potential PET-MAD, with every mass set to 25 u, and four hydrogens on each face, which extra anions balance (two H₂O in an oxide). Restraints kept it within 21 Å, the anions apart, and each hydrogen on an anion near its face. That potential, with D3's dispersion, laid the sheet on the film and set the stack's height. Then r²SCAN+rVV10 relaxed its atoms for up to about eight steps at Γ, and r²SCAN at one other k-point lined up the sheet and the film's middle by the potentials at their atoms. The insulator's edges are medians over 6 cells of the glass alone, which PET-MAD quenched and r²SCAN relaxed. They are from PBE0 with 1/ε∞ of exact exchange, in one snapshot of PET-MAD's zero-point and 300 K vibrations. The sheet is cut from the 2H crystal, as r²SCAN+rVV10 relaxes that. Its edges are the free sheet's in HSE06, each moved as spin–orbit coupling moves r²SCAN's. The code is our DFT code, but for the crystal, the spin–orbit shifts and the glass's ε∞, which are VASP's.", "check_against_measurements": {"summary": "This method failed its check, against 20 barriers for holes by photoemission on MoS₂ and WS₂ of one or more layers. A change of insulator was 1.31 eV off (root mean square), where 0.5 was allowed and predicting no change gives 1.28. The values were 1.0 eV off, and the worst, one each of TiO₂ and ZnO, 2.5 eV. Three changes of channel on silica were 0.95 eV off, against 0.57. Six conduction edges by internal photoemission were from 0.4 eV too low to 1.4 eV too high. These figures are from before hydrogen was tethered to the anions in the melt. The channel's gap, which the barrier for electrons subtracts, is unchecked, as are the density, the permittivity and the bonds.", "properties": {}}, "caveats": ["The barriers rest on the dipoles of the film's faces, which the potential and the assumed amount of hydrogen set, and the standard errors leave that out. The potential feels no long-range field, and nothing keeps a film unpolarised. So a stack's barriers are for the film's middle, between faces whose own can differ by 2 eV. An insulator that is grown on a sheet may meet it quite differently, and its screening of the sheet's gap isn't included.", "A stack has a gap if r²SCAN gives it over 0.3 eV at its one k-point. The others are averaged in, and the mean is unsound if they are the majority.", "By our own rule, a cell is partly crystallised if its cations' strongest Bragg peak is over half a perfect crystal's. Glassy ones have 0.15 to 0.4 of it, and some lie between.", "The hybrid's gaps of these glasses can miss those of real films by about 2 eV either way. Silica's is 9.9 eV against a measured 8.9 (Afanas'ev and Stesmans, 2000).", "The quick quench leaves defects in some films, such as molecules of water, or silicon with under four anions."], "against_photoemission": "This very pair wasn't compared. In the check's Al₂O₃ on monolayer MoS₂, the insulator's conduction edge over the channel's valence edge is 0.31 eV above one group's measured value, and the barrier for holes is 0.61 eV below one group's measured value. In the check's Al₂O₃ on multilayer MoS₂, the barrier for holes is within 0.1 eV of the median of 2 series of measurements (whose values span 0.0 eV). In the check's Al₀.₅₇Hf₀.₄₃O₁.₇₂ on multilayer MoS₂, the barrier for holes is 0.18 eV below one group's measured value. In the check's Al₀.₇₁Hf₀.₂₉O₁.₆₅ on multilayer MoS₂, the barrier for holes is 0.25 eV below one group's measured value. This design may miss by another amount.", "this_stack": {"electron_barrier_ev": 3.38, "hole_barrier_ev": 2.198, "r2scan_gap_at_one_k_point_ev": 2.1}, "mean_of_all_stacks": {"electron_barrier_ev": 2.913, "hole_barrier_ev": 2.667, "percent_with_a_gap": 100.0}, "partly_crystallised": false, "strongest_bragg_peak_of_the_cations": 0.222, "closest_pair_across_without_hydrogen": {"atoms": "S–O", "angstrom": 2.82}, "hydrogens_on_no_anion": 0, "oxygens_with_two_or_more_hydrogens": 0, "quench_ps": 14.7, "structure_from_learned_potential": {"lattice_angstrom": [[11.0, 0.0, 0.0], [-5.5, 9.526, 0.0], [0.0, 0.0, 24.775]], "sites_fractional": [["Mo", 0.1408, 0.6565, 0.0561], ["S", 0.8082, 0.324, 0.9921], ["S", 0.8094, 0.3243, 0.1177], ["Mo", 0.3086, 0.992, 0.0567], ["S", 0.976, 0.6573, 0.9928], ["S", 0.9744, 0.657, 0.1184], ["Mo", 0.1413, 0.1558, 0.0551], ["S", 0.8095, 0.8233, 0.9925], ["S", 0.8089, 0.8246, 0.1177], ["Mo", 0.3098, 0.4914, 0.0552], ["S", 0.9757, 0.1571, 0.9918], ["S", 0.9734, 0.1556, 0.1168], ["Mo", 0.4759, 0.824, 0.0558], ["S", 0.1433, 0.4923, 0.9926], ["S", 0.1421, 0.4898, 0.118], ["Mo", 0.4771, 0.324, 0.0551], ["S", 0.143, 0.9899, 0.9928], ["S", 0.1407, 0.991, 0.1188], ["Mo", 0.6424, 0.6567, 0.0553], ["S", 0.3095, 0.3238, 0.9925], ["S", 0.3095, 0.3235, 0.117], ["Mo", 0.808, 0.9899, 0.0544], ["S", 0.4763, 0.6578, 0.9925], ["S", 0.4766, 0.6574, 0.1182], ["Mo", 0.642, 0.1571, 0.0552], ["S", 0.3066, 0.8254, 0.9954], ["S", 0.3086, 0.8238, 0.1191], ["Mo", 0.8087, 0.4908, 0.0552], ["S", 0.4746, 0.1557, 0.9929], ["S", 0.4774, 0.1591, 0.1184], ["Mo", 0.9759, 0.8237, 0.0555], ["S", 0.6422, 0.4905, 0.9924], ["S", 0.6425, 0.4909, 0.118], ["Mo", 0.9755, 0.3238, 0.0548], ["S", 0.6408, 0.9904, 0.9923], ["S", 0.6435, 0.9916, 0.1179], ["O", 0.5305, 0.4145, 0.6804], ["Be", 0.4559, 0.2093, 0.4425], ["Be", 0.5618, 0.9919, 0.5623], ["Be", 0.6035, 0.3144, 0.3422], ["Be", 0.2204, 0.3556, 0.2574], ["O", 0.0529, 0.071, 0.3476], ["O", 0.2341, 0.7866, 0.4042], ["O", 0.0246, 0.8225, 0.6203], ["Al", 0.7675, 0.2365, 0.6228], ["O", 0.7102, 0.5075, 0.8595], ["Be", 0.6328, 0.9458, 0.3942], ["O", 0.7927, 0.241, 0.809], ["Be", 0.3249, 0.0266, 0.7128], ["O", 0.3802, 0.4559, 0.2372], ["O", 0.6953, 0.0738, 0.7137], ["Be", 0.8126, 0.3609, 0.3517], ["Al", 0.9757, 0.435, 0.5218], ["Al", 0.9722, 0.1673, 0.5671], ["Al", 0.3592, 0.8115, 0.8256], ["O", 0.7829, 0.8354, 0.5986], ["O", 0.1922, 0.2211, 0.6805], ["Be", 0.1572, 0.6111, 0.602], ["O", 0.176, 0.3809, 0.3153], ["O", 0.9507, 0.3693, 0.3638], ["O", 0.8195, 0.6994, 0.4964], ["O", 0.2926, 0.3138, 0.3821], ["Al", 0.0887, 0.7572, 0.3538], ["O", 0.962, 0.7757, 0.8181], ["O", 0.5568, 0.8226, 0.6647], ["O", 0.0959, 0.6311, 0.3141], ["O", 0.9153, 0.891, 0.4262], ["O", 0.8892, 0.0651, 0.5121], ["O", 0.1303, 0.1103, 0.4749], ["Be", 0.0762, 0.547, 0.794], ["O", 0.2301, 0.7365, 0.6437], ["O", 0.5618, 0.7862, 0.3843], ["Al", 0.5336, 0.5124, 0.2798], ["Be", 0.737, 0.9856, 0.4859], ["O", 0.7214, 0.9437, 0.7888], ["Al", 0.9739, 0.3105, 0.7768], ["Be", 0.5831, 0.6626, 0.3739], ["O", 0.0461, 0.0733, 0.6046], ["O", 0.8525, 0.9531, 0.6861], ["O", 0.6974, 0.7515, 0.8655], ["Al", 0.721, 0.696, 0.5512], ["Al", 0.3582, 0.2729, 0.7105], ["O", 0.43, 0.6847, 0.8002], ["Al", 0.3353, 0.4917, 0.8055], ["O", 0.3813, 0.7108, 0.4687], ["Al", 0.1104, 0.7804, 0.6752], ["O", 0.2813, 0.3328, 0.5801], ["Al", 0.4274, 0.4192, 0.5357], ["O", 0.871, 0.3208, 0.4644], ["Al", 0.4193, 0.1023, 0.8159], ["Al", 0.3922, 0.7383, 0.6259], ["O", 0.2619, 0.5607, 0.3888], ["O", 0.1508, 0.4304, 0.8041], ["O", 0.7514, 0.3657, 0.6589], ["O", 0.1711, 0.8987, 0.7282], ["O", 0.0572, 0.2482, 0.4189], ["O", 0.118, 0.2805, 0.2135], ["Be", 0.3902, 0.2709, 0.3416], ["O", 0.691, 0.2419, 0.3185], ["Be", 0.3189, 0.4663, 0.3575], ["O", 0.4685, 0.5581, 0.3357], ["O", 0.5221, 0.3442, 0.5713], ["Al", 0.2043, 0.0057, 0.4966], ["O", 0.5487, 0.2649, 0.8436], ["Be", 0.4577, 0.0785, 0.6433], ["Al", 0.5975, 0.4927, 0.7437], ["O", 0.4276, 0.975, 0.6895], ["O", 0.6751, 0.8183, 0.49], ["Be", 0.9444, 0.906, 0.6146], ["O", 0.1865, 0.7076, 0.7969], ["O", 0.5223, 0.3604, 0.3034], ["O", 0.28, 0.4467, 0.4918], ["O", 0.2738, 0.5732, 0.593], ["O", 0.673, 0.6606, 0.7734], ["O", 0.4091, 0.4161, 0.7617], ["Be", 0.7192, 0.8629, 0.6499], ["O", 0.4619, 0.1992, 0.3771], ["O", 0.6461, 0.0422, 0.5117], ["O", 0.7428, 0.4422, 0.3702], ["Al", 0.2397, 0.2889, 0.453], ["O", 0.0145, 0.5658, 0.577], ["O", 0.9462, 0.7994, 0.3249], ["O", 0.6969, 0.6442, 0.2612], ["Be", 0.81, 0.0188, 0.7337], ["O", 0.2132, 0.9458, 0.3403], ["O", 0.7318, 0.4505, 0.7578], ["O", 0.0995, 0.8243, 0.491], ["Al", 0.2442, 0.169, 0.6089], ["Al", 0.3562, 0.9942, 0.3875], ["O", 0.9454, 0.4955, 0.84], ["O", 0.4944, 0.9562, 0.3844], ["Be", 0.5597, 0.961, 0.6873], ["O", 0.4293, 0.4527, 0.863], ["Be", 0.946, 0.2989, 0.4173], ["O", 0.6999, 0.6506, 0.4021], ["Be", 0.9569, 0.7726, 0.4617], ["Al", 0.0033, 0.1359, 0.6759], ["O", 0.271, 0.9498, 0.8388], ["O", 0.7488, 0.5812, 0.5978], ["Be", 0.957, 0.9154, 0.3652], ["O", 0.9572, 0.1662, 0.7426], ["Al", 0.9582, 0.0671, 0.4467], ["Be", 0.4563, 0.2222, 0.5287], ["O", 0.375, 0.1519, 0.7551], ["O", 0.586, 0.0975, 0.6094], ["Al", 0.1297, 0.8365, 0.7973], ["Al", 0.9217, 0.633, 0.6113], ["Be", 0.5496, 0.4019, 0.8612], ["O", 0.8968, 0.1836, 0.6299], ["O", 0.3563, 0.1376, 0.656], ["O", 0.9756, 0.4512, 0.7436], ["O", 0.1075, 0.5667, 0.4773], ["O", 0.4984, 0.9934, 0.8045], ["O", 0.8029, 0.3143, 0.558], ["O", 0.4029, 0.3069, 0.4793], ["O", 0.7782, 0.0375, 0.4216], ["O", 0.4763, 0.8331, 0.5675], ["Al", 0.7895, 0.6752, 0.8299], ["Be", 0.168, 0.049, 0.321], ["Al", 0.5035, 0.7363, 0.5158], ["Al", 0.6147, 0.7684, 0.805], ["O", 0.3026, 0.0957, 0.5544], ["O", 0.2728, 0.1836, 0.2911], ["Be", 0.826, 0.7162, 0.2894], ["O", 0.9491, 0.6211, 0.6819], ["O", 0.0586, 0.3439, 0.5494], ["O", 0.4062, 0.7865, 0.8892], ["O", 0.3349, 0.0484, 0.4504], ["Be", 0.7969, 0.5831, 0.3967], ["O", 0.9648, 0.6767, 0.4127], ["Al", 0.1148, 0.4987, 0.3408], ["Al", 0.7542, 0.3861, 0.8219], ["Be", 0.2452, 0.5603, 0.4621], ["O", 0.5677, 0.2301, 0.4861], ["Be", 0.7573, 0.7612, 0.4503], ["Al", 0.7136, 0.2211, 0.499], ["Be", 0.1185, 0.709, 0.4543], ["Al", 0.634, 0.4138, 0.6259], ["Al", 0.6717, 0.0739, 0.7841], ["Be", 0.859, 0.4722, 0.7121], ["Be", 0.1249, 0.2374, 0.3601], ["Be", 0.2188, 0.4273, 0.5592], ["Al", 0.3878, 0.7607, 0.4003], ["O", 0.5323, 0.6024, 0.5461], ["H", 0.3827, 0.4434, 0.1988], ["H", 0.6551, 0.1433, 0.3217], ["H", 0.0209, 0.231, 0.2233], ["H", 0.3349, 0.183, 0.264], ["H", 0.4352, 0.5002, 0.8967], ["H", 0.399, 0.841, 0.918], ["H", 0.7266, 0.8095, 0.8973], ["H", 0.969, 0.5483, 0.873]]}, "structure_after_r2scan": {"lattice_angstrom": [[11.0, 0.0, 0.0], [-5.5, 9.526, 0.0], [0.0, 0.0, 24.775]], "sites_fractional": [["Mo", 0.1041, 0.6603, 0.0555], ["S", 0.7716, 0.3278, 0.9917], ["S", 0.7717, 0.3279, 0.1179], ["Mo", 0.271, 0.9952, 0.0558], ["S", 0.9386, 0.6612, 0.992], ["S", 0.9375, 0.6604, 0.1184], ["Mo", 0.104, 0.1605, 0.0551], ["S", 0.7721, 0.8282, 0.9926], ["S", 0.7712, 0.8279, 0.1181], ["Mo", 0.2716, 0.4946, 0.055], ["S", 0.938, 0.1612, 0.9917], ["S", 0.9371, 0.1605, 0.1177], ["Mo", 0.4382, 0.8278, 0.0553], ["S", 0.1052, 0.4949, 0.9919], ["S", 0.105, 0.4936, 0.1184], ["Mo", 0.4385, 0.3275, 0.0542], ["S", 0.105, 0.9941, 0.9922], ["S", 0.1042, 0.995, 0.1188], ["Mo", 0.6045, 0.6606, 0.0551], ["S", 0.2706, 0.3274, 0.9917], ["S", 0.2726, 0.3273, 0.1168], ["Mo", 0.7711, 0.9949, 0.0548], ["S", 0.4384, 0.6607, 0.9922], ["S", 0.4384, 0.6611, 0.1182], ["Mo", 0.6048, 0.1611, 0.0549], ["S", 0.2698, 0.8285, 0.9937], ["S", 0.2712, 0.8275, 0.1186], ["Mo", 0.7717, 0.4945, 0.0548], ["S", 0.4373, 0.1596, 0.9918], ["S", 0.4388, 0.1624, 0.1182], ["Mo", 0.9388, 0.8278, 0.0553], ["S", 0.605, 0.4945, 0.9916], ["S", 0.6044, 0.4938, 0.1179], ["Mo", 0.9385, 0.3279, 0.0549], ["S", 0.6041, 0.9944, 0.9919], ["S", 0.605, 0.9949, 0.1181], ["O", 0.5402, 0.4145, 0.6801], ["Be", 0.4658, 0.2095, 0.4421], ["Be", 0.5721, 0.9919, 0.5622], ["Be", 0.6131, 0.3133, 0.3407], ["Be", 0.2264, 0.3542, 0.2561], ["O", 0.0605, 0.0693, 0.3459], ["O", 0.2435, 0.7853, 0.4041], ["O", 0.0368, 0.8216, 0.6201], ["Al", 0.7773, 0.2377, 0.6223], ["O", 0.7171, 0.5053, 0.8609], ["Be", 0.6423, 0.9445, 0.3939], ["O", 0.7988, 0.2394, 0.8105], ["Be", 0.3363, 0.0269, 0.7128], ["O", 0.3873, 0.453, 0.2362], ["O", 0.6989, 0.0722, 0.7164], ["Be", 0.8229, 0.361, 0.3503], ["Al", 0.9859, 0.4341, 0.522], ["Al", 0.9807, 0.1661, 0.5674], ["Al", 0.3718, 0.7976, 0.8242], ["O", 0.7946, 0.8354, 0.5994], ["O", 0.1995, 0.2192, 0.6812], ["Be", 0.1666, 0.6079, 0.6032], ["O", 0.1859, 0.3811, 0.3142], ["O", 0.9612, 0.3701, 0.3632], ["O", 0.8304, 0.7012, 0.4967], ["O", 0.301, 0.3117, 0.381], ["Al", 0.0981, 0.7559, 0.3537], ["O", 0.9695, 0.769, 0.8179], ["O", 0.5659, 0.8211, 0.6656], ["O", 0.106, 0.6314, 0.313], ["O", 0.9257, 0.891, 0.4259], ["O", 0.899, 0.0637, 0.5123], ["O", 0.1407, 0.1106, 0.4749], ["Be", 0.0815, 0.5515, 0.7961], ["O", 0.2392, 0.7321, 0.6452], ["O", 0.5703, 0.7844, 0.3834], ["Al", 0.5428, 0.5096, 0.2786], ["Be", 0.7467, 0.9853, 0.4857], ["O", 0.7261, 0.9441, 0.7912], ["Al", 0.9833, 0.3117, 0.7786], ["Be", 0.5919, 0.6609, 0.3737], ["O", 0.0553, 0.0717, 0.6044], ["O", 0.8577, 0.9541, 0.6886], ["O", 0.7087, 0.7502, 0.8653], ["Al", 0.7313, 0.6958, 0.5517], ["Al", 0.3674, 0.2715, 0.7096], ["O", 0.4411, 0.68, 0.8029], ["Al", 0.3421, 0.484, 0.8067], ["O", 0.3913, 0.7107, 0.4686], ["Al", 0.1217, 0.7805, 0.676], ["O", 0.2921, 0.3319, 0.5799], ["Al", 0.4378, 0.419, 0.5351], ["O", 0.882, 0.3205, 0.4642], ["Al", 0.4212, 0.1026, 0.817], ["Al", 0.4022, 0.7371, 0.6261], ["O", 0.2725, 0.5602, 0.3877], ["O", 0.1603, 0.4285, 0.8062], ["O", 0.7618, 0.3663, 0.6591], ["O", 0.1825, 0.9001, 0.7288], ["O", 0.0668, 0.247, 0.4182], ["O", 0.1188, 0.2777, 0.2132], ["Be", 0.3988, 0.2691, 0.3405], ["O", 0.7005, 0.2388, 0.318], ["Be", 0.3286, 0.4652, 0.3565], ["O", 0.479, 0.5552, 0.3348], ["O", 0.5333, 0.3445, 0.5708], ["Al", 0.2146, 0.0054, 0.4961], ["O", 0.5573, 0.2628, 0.8443], ["Be", 0.4656, 0.0771, 0.6422], ["Al", 0.6063, 0.4904, 0.7435], ["O", 0.4354, 0.9731, 0.6882], ["O", 0.6845, 0.818, 0.4898], ["Be", 0.9582, 0.9048, 0.6115], ["O", 0.1974, 0.7134, 0.7993], ["O", 0.5303, 0.3562, 0.3011], ["O", 0.2901, 0.4461, 0.4915], ["O", 0.2842, 0.5718, 0.5932], ["O", 0.6822, 0.6583, 0.7734], ["O", 0.4186, 0.415, 0.7617], ["Be", 0.7301, 0.8627, 0.6509], ["O", 0.4722, 0.2, 0.3764], ["O", 0.6559, 0.0422, 0.5115], ["O", 0.7533, 0.4439, 0.3675], ["Al", 0.2499, 0.2889, 0.4524], ["O", 0.0245, 0.5637, 0.5777], ["O", 0.9542, 0.7978, 0.3242], ["O", 0.7065, 0.6403, 0.2592], ["Be", 0.8155, 0.0221, 0.7351], ["O", 0.2216, 0.9445, 0.3401], ["O", 0.7412, 0.4503, 0.7588], ["O", 0.1101, 0.8239, 0.4906], ["Al", 0.2533, 0.1678, 0.6082], ["Al", 0.3656, 0.9933, 0.3869], ["O", 0.9529, 0.4953, 0.8425], ["O", 0.5039, 0.9557, 0.384], ["Be", 0.5672, 0.9586, 0.6885], ["O", 0.4347, 0.4453, 0.864], ["Be", 0.9573, 0.3, 0.4168], ["O", 0.7084, 0.6495, 0.4025], ["Be", 0.9672, 0.7718, 0.4615], ["Al", 0.0107, 0.1342, 0.6772], ["O", 0.2639, 0.9728, 0.8414], ["O", 0.76, 0.5811, 0.598], ["Be", 0.9645, 0.914, 0.3647], ["O", 0.9643, 0.1678, 0.7435], ["Al", 0.9683, 0.0667, 0.4469], ["Be", 0.468, 0.2215, 0.5288], ["O", 0.3917, 0.1551, 0.7537], ["O", 0.5957, 0.0988, 0.6088], ["Al", 0.1407, 0.8453, 0.7992], ["Al", 0.9325, 0.6316, 0.612], ["Be", 0.5569, 0.3986, 0.8621], ["O", 0.9053, 0.1827, 0.6302], ["O", 0.3648, 0.1372, 0.6552], ["O", 0.9855, 0.4538, 0.7462], ["O", 0.118, 0.5662, 0.4776], ["O", 0.4949, 0.9852, 0.8061], ["O", 0.8129, 0.3141, 0.5576], ["O", 0.4133, 0.3076, 0.4784], ["O", 0.7877, 0.036, 0.4214], ["O", 0.4869, 0.8327, 0.5679], ["Al", 0.798, 0.6709, 0.8298], ["Be", 0.1753, 0.0459, 0.3194], ["Al", 0.5134, 0.7359, 0.5159], ["Al", 0.6275, 0.7673, 0.8049], ["O", 0.3138, 0.0955, 0.5538], ["O", 0.2805, 0.1806, 0.2898], ["Be", 0.8343, 0.712, 0.2888], ["O", 0.9597, 0.6214, 0.6827], ["O", 0.0685, 0.3425, 0.5495], ["O", 0.3987, 0.7851, 0.8918], ["O", 0.3439, 0.0484, 0.4494], ["Be", 0.8063, 0.5831, 0.3959], ["O", 0.9736, 0.6761, 0.4121], ["Al", 0.1254, 0.4993, 0.34], ["Al", 0.7608, 0.3836, 0.8232], ["Be", 0.2553, 0.5599, 0.463], ["O", 0.5779, 0.2296, 0.4855], ["Be", 0.7671, 0.7614, 0.4505], ["Al", 0.7241, 0.2214, 0.4984], ["Be", 0.1304, 0.7088, 0.4547], ["Al", 0.6442, 0.4138, 0.6255], ["Al", 0.6721, 0.0716, 0.7866], ["Be", 0.8697, 0.4737, 0.7132], ["Be", 0.1332, 0.2351, 0.3594], ["Be", 0.2288, 0.4261, 0.5593], ["Al", 0.3975, 0.7599, 0.4001], ["O", 0.5428, 0.6021, 0.5461], ["H", 0.3918, 0.4462, 0.1976], ["H", 0.6619, 0.1403, 0.3246], ["H", 0.0233, 0.2284, 0.2255], ["H", 0.3445, 0.1809, 0.2632], ["H", 0.4355, 0.4876, 0.8984], ["H", 0.3753, 0.8406, 0.9148], ["H", 0.7368, 0.8061, 0.8978], ["H", 0.9739, 0.5532, 0.8741]]}, "definitions": "The barrier for holes is the channel's valence edge less the insulator's, and that for electrons is the insulator's conduction edge less the channel's. By our own rule, the glass's valence edge passes over one filled level for every 20 anions, which in oxides usually puts it 0.2 to 0.7 eV under the highest, and with nitrogen can put it further. Its conduction edge passes over up to as many empty levels that are spread over fewer than ten atoms.", "run_times": ["r²SCAN and HSE06 on the channel in our DFT code, 2 runs (3 to 12 atoms): 8 to 30 s each on 16 vCPUs (AMD EPYC, Intel Xeon).", "melt, quench and vibrations of the glass with PET-MAD, 6 runs (135 atoms): 2,128 to 3,064 s each on 4 vCPUs (AMD EPYC).", "r²SCAN relaxation of the glass in our DFT code, 6 runs (135 atoms): 170 to 282 s each on 16 vCPUs (AMD EPYC, Intel Xeon).", "levels of the glass in our DFT code, once with HSE06 and twice with dielectric-dependent PBE0, 6 runs (135 atoms): 142 to 281 s each on 16 vCPUs (AMD EPYC, Intel Xeon).", "melt and quench of the film with PET-MAD, 16 runs (156 atoms): 2,187 to 2,995 s each on 4 vCPUs (AMD EPYC).", "relaxation of the sheet on the film with PET-MAD and D3, 16 runs (192 atoms): 535 to 878 s each on 4 vCPUs (AMD EPYC).", "r²SCAN+rVV10 relaxation of the stack in our DFT code, 16 runs (192 atoms): 55 to 105 s each on 16 vCPUs (AMD EPYC, Intel Xeon)."]}